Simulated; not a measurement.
{"formula": "C14H10CdN12S2", "space_group": "C2/c", "property": "orbital make-up of the electronic states", "method": {"name": "r²SCAN+rVV10, with Löwdin's projections of the states", "program": "our DFT code", "known_error": "In our tests on 61 crystals, our DFT code and VASP agreed within 0.05 eV on a centre and 1 point on a share nine times in ten, but another choice of orbitals often changes a share by 10 to 60% of itself, and typically moves a centre by 0.1 eV, or by 0.3 for an early metal's d and 0.7 for a metal's p."}, "notes": ["Our DFT code projects the states on free atoms' orbitals, made orthogonal by Löwdin's method, and our own script averages over energy, so counts and shares are approximate.", "A shell's centre is the mean energy of the middle 80% of its filled states, over all its element's atoms, and its marks are the means around their 10% and 90% points. Its count includes its share of the bonds, so a formally empty shell has one too.", "In our tests against measurement (in arXiv:1505.05245 and arXiv:2007.11150), r²SCAN put the d states of Zn and Cd 1.6 to 3.2 eV too high.", "Energies are from the valence-band top, and states are counted down to −12 eV, or −17 for Cd 4d. A shell may have gaps between its marks, so its centre is a mean and needn't be a level. Weight in a distant band can pull a mark far out, and the centre too.", "The shares of the highest filled and the lowest empty state are means over any states that are degenerate with them. Those within 0.3 eV can differ, since a flatter band nearby can outweigh that state.", "The rest of the states lies in shells that aren't named, such as most elements' outer s, or in no orbital, as between the atoms. Most metals' empty p shells aren't projected on, so their neighbours' counts and shares take in part of that weight.", "The remaining notes are on the crystal's structure and ground state.", "The gap in r²SCAN+rVV10 is typically 20 to 30% too narrow, by our tests."], "caution": "Some of these results are doubtful; see the notes after them.", "structure": {"cell": {"a": 25.83, "b": 7.156, "c": 10.988, "beta": 114.89}, "sites": [["Cd", "4e", 0, 0.0955, 0.25], ["C", "8f", 0.0638, 0.1327, 0.584], ["C", "8f", 0.0647, 0.3585, 0.0954], ["C", "8f", 0.1102, 0.3549, 0.3068], ["C", "8f", 0.1931, 0.1016, 0.0608], ["C", "8f", 0.1991, 0.5032, 0.817], ["C", "8f", 0.221, 0.018, 0.9909], ["C", "8f", 0.2256, 0.4149, 0.7455], ["N", "8f", 0.0585, 0.1012, 0.4744], ["N", "8f", 0.0605, 0.3066, 0.2103], ["N", "8f", 0.1139, 0.4355, 0.1157], ["N", "8f", 0.1426, 0.4316, 0.2514], ["N", "8f", 0.2199, 0.1357, 0.1923], ["N", "8f", 0.2247, 0.4643, 0.4473], ["H", "8f", 0.0312, 0.3375, -0.0039], ["H", "8f", 0.1233, 0.3385, 0.4132], ["H", "8f", 0.1486, 0.1414, 0.0106], ["H", "8f", 0.1993, 0.0083, 0.3837], ["H", "8f", 0.2036, 0.3906, 0.6385], ["S", "8f", 0.0711, 0.1776, 0.7356]], "relaxed_in": "r²SCAN+rVV10", "starting_structure": "a measured one from the Crystallography Open Database"}, "values": {"filled_shells": {"Cd 4d": {"electrons_per_atom": 10.0, "centre_eV": -6.79, "lower_mark_eV": -7.6, "upper_mark_eV": -5.1}, "C 2p": {"electrons_per_atom": 2.4, "centre_eV": -5.24, "lower_mark_eV": -9.4, "upper_mark_eV": -1.3}, "N 2p": {"electrons_per_atom": 3.4, "centre_eV": -4.11, "lower_mark_eV": -9.1, "upper_mark_eV": -1.0}, "H 1s": {"electrons_per_atom": 0.7, "centre_eV": -6.42, "lower_mark_eV": -10.1, "upper_mark_eV": -3.8}, "S 3p": {"electrons_per_atom": 4.4, "centre_eV": -1.83, "lower_mark_eV": -5.9, "upper_mark_eV": -0.1}}, "shares_within_0.3_eV_of_the_valence_band_top_percent": {"S 3p": 64, "N 2p": 29, "C 2p": 2, "Cd 4d": 2, "the rest": 2}, "shares_within_0.3_eV_of_the_conduction_band_bottom_percent": {"N 2p": 54, "C 2p": 41, "the rest": 4}, "shares_of_the_highest_filled_state_percent": {"S 3p": 65, "N 2p": 28, "Cd 4d": 2, "C 2p": 2, "the rest": 2}, "shares_of_the_lowest_empty_state_percent": {"N 2p": 54, "C 2p": 42, "the rest": 4}}, "ground_state": {"method": "r²SCAN+rVV10", "program": "our DFT code", "energy_above_hull_meV_per_atom": 268, "magnetic_order": "none"}, "notes_on_the_results": {"notes": ["What a shell has below the lowest energy that is counted, as in the 2s bands of N, O and F, is left out, so its count can be short. That limit may run through a band here, so the marks and centres of H 1s may depend on it."]}, "run_times": {"this_property": ["Our DFT code, r²SCAN+rVV10 single point with density of states (78 atoms, 48 k-points, 384-point k-mesh for the density of states): 4.4 min on 16 vCPUs (AMD EPYC)."]}}